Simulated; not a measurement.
{"formula": "CaLaAu4Zn2", "space_group": "P4/mmm", "property": "electric field gradients and quadrupole couplings", "method": {"name": "r²SCAN", "program": "dft", "known_error": "These runs use's own PAW data, which differ from the ground state's."}, "notes": ["The gradients are for atoms at rest. Vzz is the tensor's principal value of largest size. A coupling is the size of eQVzz/h, for the isotope's tabulated quadrupole moment Q (Stone, IAEA, INDC(NDS)-0833, 2021). A site's number counts its element's sites in the structure's order.", "Spin–orbit coupling is left out, which can move the gradients at and beside Au. In our tests it moved some heavy elements' by next to nothing, and Bi's in Bi₂Se₃ by over half."], "caution": "Some of these results are doubtful; see the notes after them.", "structure": {"cell": {"a": 4.936, "c": 6.861}, "sites": [["Ca", "1a", 0, 0, 0], ["La", "1d", 0.5, 0.5, 0.5], ["Au", "4i", 0, 0.5, 0.231], ["Zn", "1b", 0, 0, 0.5], ["Zn", "1c", 0.5, 0.5, 0]], "relaxed_in": "r²SCAN", "starting_structure": "a calculated one from the Open Quantum Materials Database"}, "values": {"sites": {"Ca": {"Vzz_1e21_V_per_m2": 0.6, "asymmetry": 0.0, "isotope": "43Ca", "quadrupole_coupling_size_MHz": 0.594, "highest_NQR_line_MHz": 0.127}, "La": {"Vzz_1e21_V_per_m2": -0.54, "asymmetry": 0.0, "isotope": "139La", "quadrupole_coupling_size_MHz": 2.7, "highest_NQR_line_MHz": 0.579}, "Au": {"Vzz_1e21_V_per_m2": 2.33, "asymmetry": 0.32, "Vzz_axis": "at right angles to c", "isotope": "197Au", "quadrupole_coupling_size_MHz": 30.9, "highest_NQR_line_MHz": 15.7}, "Zn1": {"Vzz_1e21_V_per_m2": -0.12, "asymmetry": 0.0, "isotope": "67Zn", "quadrupole_coupling_size_MHz": 0.344, "highest_NQR_line_MHz": 0.103}, "Zn2": {"Vzz_1e21_V_per_m2": 0.99, "asymmetry": 0.0, "isotope": "67Zn", "quadrupole_coupling_size_MHz": 2.91, "highest_NQR_line_MHz": 0.874}}}, "ground_state": {"method": "r²SCAN", "program": "dft", "energy_above_hull_meV_per_atom": 141, "magnetic_order": "none"}, "notes_on_the_results": {"notes": ["At Au, a coarser mesh of k-points changes the gradient by 11%.", "By Löwdin's projections in the DFT code, Au's d orbitals hold 9.70 electrons, and dxy + dx²−y² − (dxz + dyz)/2 − dz² is −0.02, with z along the axis of Vzz. These counts move charge from anions to cations, so they compare only between sites with like neighbours, and to about 0.03 electron. A positive imbalance makes Vzz more positive, but uneven p orbitals, which aren't counted, often outweigh it.", "The gradient at Au is less sure than the known error says. Those of linear gold(I) were 11 to 38% too small, and those of square-planar gold(III) up to 1.9 mm/s off, most of all where the measured one is near zero.", "At Ca, La, Zn1 and Zn2, a coarser mesh of k-points may change the gradient by up to a quarter, or by 0.04 × 10²¹ V/m² where it is small."]}, "run_times": {"this_property": ["r²SCAN single point with electric field gradients (8 atoms, 2,304 k-points): 2.0 min on 4 vCPUs (Intel Xeon).", "r²SCAN single point with electric field gradients on a coarser k-mesh as a check (8 atoms, 1,134 k-points): 40 s on 4 vCPUs (Intel Xeon).", "r²SCAN single point (8 atoms, 490 k-points): 21 s on 4 vCPUs (Intel Xeon).", "Together these used 12 vCPU-minutes."]}}